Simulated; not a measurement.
{"formula": "Y2V4Zn3N3", "space_group": "C2/c", "property": "magnetic ground state among collinear orders", "method": {"name": "r²SCAN", "program": "dft", "known_error": "On metals of V to Ni other than oxides and halides in our tests, it told rightly whether a magnet has a net moment or is an antiferromagnet in 82 of 96, made strong magnets' net moments 14% too large on average, and gave moments to 13 of 22 that have no magnetic order. Its competing phases and elements may have used any of our builds. Put on one zero, their energies agreed within 0.13 meV per atom in nine of ten, but about one magnetic run in fifty ended in another state."}, "notes": ["The moments are spins alone, and a site's is that within a sphere whose radius is about 0.4 of its atom's shortest bond.", "A label such as V1 counts that element's sites, in the structure's order.", "Plain r²SCAN's moments in the antiferromagnetic metals that we tested were about right where the measured ones are large, but 1 to 2 μB too high where those are about 2 μB or less. Plain r²SCAN also gives moments, small or large, to many metals that have no magnetic order."], "caution": "Some of these results are doubtful; see the notes after them.", "structure": {"cell": {"a": 9.232, "b": 5.342, "c": 13.506, "beta": 103.15}, "sites": [["Y", "8f", 0.0412, 0.08, 0.8824], ["V", "8f", 0.107, 0.4105, 0.0701], ["V", "8f", 0.2285, 0.4199, 0.429], ["Zn", "4e", 0, 0.4278, 0.25], ["Zn", "8f", 0.2461, 0.1626, 0.2499], ["N", "4c", 0.25, 0.25, 0], ["N", "8f", 0.0846, 0.2547, 0.5013]], "relaxed_in": "r²SCAN", "starting_structure": "a calculated one from the Open Quantum Materials Database"}, "values": {"magnetic_order": "antiferromagnetic", "kind_of_order_is_decided_in_this_method": true, "net_moment_μB_per_formula_unit": 0.0, "site_moments_μB": {"V1": [0.48, -0.48], "V2": [0.73, -0.73], "N2": [0.03, -0.03]}, "list_of_orders": [{"order": "the ground state's order (spins opposed in all of the V1–V2 pairs at 2.56 Å, none of the V1–V1 pairs at 2.57 Å, all of the V2–V2 pairs at 3.96 Å, all of the V1–V1 pairs at 3.96 Å, none of the V1–V2 pairs at 3.97 Å and all at 4.72 Å)", "energy_meV_per_magnetic_atom": -11.8}, {"order": "spins opposed in all of the V1–V2 pairs at 2.56 Å, none of the V1–V1 pairs at 2.57 Å, all of the V2–V2 pairs at 3.96 Å, all of the V1–V1 pairs at 3.96 Å, none of the V1–V2 pairs at 3.97 Å and none at 4.72 Å (0.5 μB on V)", "energy_meV_per_magnetic_atom": -11.0}, {"order": "spins opposed in all of the V1–V2 pairs at 2.56 Å, all of the V1–V1 pairs at 2.57 Å, half of the V2–V2 pairs at 3.96 Å, half of the V1–V1 pairs at 3.96 Å, half of the V1–V2 pairs at 3.97 Å and all at 4.72 Å", "energy_meV_per_magnetic_atom": -8.6}, {"order": "spins opposed in all of the V1–V2 pairs at 2.56 Å, all of the V1–V1 pairs at 2.57 Å, all of the V2–V2 pairs at 3.96 Å, all of the V1–V1 pairs at 3.96 Å, all of the V1–V2 pairs at 3.97 Å and all at 4.72 Å (0.5 μB on V)", "energy_meV_per_magnetic_atom": -1.9}, {"order": "parallel spins (0.1 μB on V)", "energy_meV_per_magnetic_atom": 0}]}, "ground_state": {"method": "r²SCAN", "program": "dft", "energy_above_hull_meV_per_atom": 64}, "notes_on_the_results": {"notes": ["By their coarse meshes of k-points, the list's energies can be several meV off.", "Spins are opposed in all of the V1–V2 pairs at 2.58 Å and in none of the V1–V1 pairs at 2.59 Å. The pairs that N bridges at over 140° are V–N–V at 3.97 Å (180°), all opposed; and V–N–V at 3.99 Å (177 to 180°), 1/3 opposed. Only some starts reach its moments, and DFT often gives such a metal moments that the real one lacks, so this one's may not be real.", "This is the lowest state found from 57 collinear starts. The list's distances and energies, per V, are from rougher runs with fewer k-points, on the structure relaxed from parallel spins. With the two compared states relaxed and with the full k-points, this state lies 15.1 meV per V below parallel spins. The list leaves out further states, from −3.9 up."]}}